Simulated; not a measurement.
{"formula": "Y3GaTe2", "space_group": "Immm", "property": "Bader charges", "method": {"name": "r²SCAN+rVV10, with Bader's analysis of the density", "program": "our DFT code", "known_error": "In our tests on over 100 crystals, our DFT code's and VASP's mean charges of an element differed by 0.01 e in the median, and by about 0.3 e at most, in perchlorates, where our DFT code's match a calculation with all the electrons."}, "notes": ["A Bader charge is not an oxidation state: in a salt it's usually smaller, and in an alloy it also counts how the atoms share the space.", "Our own script averages the atoms' charges, and gives any maximum of the density on a bond between two like atoms of a non-metal or metalloid to those atoms.", "Electrons between the atoms, as in an electride, count as an atom's unless the density has a maximum there.", "The values leave out spin–orbit coupling."], "structure": {"cell": {"a": 4.211, "b": 6.061, "c": 13.186}, "sites": [["Y", "2a", 0, 0, 0], ["Y", "4i", 0, 0, 0.3495], ["Ga", "2d", 0.5, 0, 0.5], ["Te", "4j", 0.5, 0, 0.1734]], "relaxed_in": "r²SCAN+rVV10", "starting_structure": "a calculated one from the Alexandria database"}, "values": {"mean_charges_e": {"Y": 1.66, "Ga": -2.05, "Te": -1.47}, "mean_basin_volumes_Å3": {"Y": 17.2, "Ga": 36.8, "Te": 39.9}}, "ground_state": {"method": "r²SCAN+rVV10", "program": "our DFT code", "energy_above_hull_meV_per_atom": 19, "magnetic_order": "none"}, "run_times": {"this_property": ["Our DFT code, r²SCAN+rVV10 single point with Bader charges (6 atoms, 540 k-points): 25 s on 4 vCPUs (AMD EPYC)."]}}